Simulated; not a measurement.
{"formula": "Ag2BeGeS4", "space_group": "I-4", "property": "point defect", "of": {"defect": "interstitial H"}, "method": {"name": "HSE06 supercell at one k-point, with the atoms held where r²SCAN left them after a search in PBEsol, and corrected for its size", "program": "VASP 6.6.1, with our DFT code for the band gap and the permittivities, and pydefect 0.10.1 for the correction", "known_error": "Hydrogen's levels were 0.09 eV from measured ones on average in eight semiconductors."}, "notes": ["Charges from +1 to −1 were calculated, in a supercell of 48 atoms whose images lie 10.2 Å apart. There, at one mean-value k-point, away from Γ, VASP relaxed eleven defect structures with PBEsol, and then, with r²SCAN, the best at each charge that the defect held. A relaxation stops, often at its first step in the second functional, once it is predicted to gain under 4 meV more in the first or 8 meV in the second, and that gain is counted. One that runs out of steps may have up to 50 meV left. The size correction (after Kumagai and Oba) uses a static permittivity of 8.9 to 9.1 by axis.", "Only its likeliest places were calculated, so a lower one may have been missed. Only the nearest neighbours are listed, so longer bonds may be left out.", "The remaining notes are on the crystal's structure and ground state.", "r²SCAN puts Cu's and Ag's filled d levels too high, so such a compound's gap is typically 0.6 to 1.1 eV too narrow, and can close."], "caution": "Some of these results are doubtful; see the notes after them.", "structure": {"cell": {"a": 5.67, "c": 9.837}, "sites": [["Ag", "2a", 0, 0, 0], ["Ag", "2c", 0, 0.5, 0.25], ["Be", "2b", 0, 0, 0.5], ["Ge", "2d", 0, 0.5, 0.75], ["S", "8g", 0.194, 0.2426, 0.6193]], "relaxed_in": "r²SCAN", "starting_structure": "a calculated one, made by putting other elements into a structure from the Materials Project or the Crystallography Open Database and relaxing it with the learned potential PET-OMat"}, "values": {"host_band_gap_eV": 2.66, "stable_charges": [1, -1], "transition_levels": [{"charges": "+1/-1", "above_valence_band_eV": 1.87, "below_conduction_band_eV": 0.79}]}, "ground_state": {"method": "r²SCAN", "program": "our DFT code", "energy_above_hull_meV_per_atom": 0, "magnetic_order": "none"}, "notes_on_the_results": {"notes": ["VASP then ran HSE06 on four of the defect's structures and on the perfect cell, with the atoms held. Those are the states that were stable in r²SCAN or might become so, and the hybrid hasn't tested any other charge. The valence-band top is the perfect cell's highest level, moved by r²SCAN's step from its k-point to the true top, and the gap of 2.7 eV is HSE06's by our DFT code.", "As the Fermi level rises through the gap, the defect's charge goes from +1 to −1. (+1/−1) lies 1.87 eV above the valence-band top and 0.79 eV below the conduction-band bottom. It takes more than one electron at once (negative U), and there the charge 0 lies 0.35 eV higher.", "Counting from the valence-band top, the study from r²SCAN's energies, in the same gap, has (+1/−1) at 1.77 eV.", "At a charge of +1, it has 1 S at 1.38 Å, and one Ag atom has moved 0.7 Å away from it. At a charge of −1, it has 1 Ge at 1.55 Å.", "HSE06 often makes so wide a gap too narrow, by a few tenths of an eV or, in the widest, by over 2 eV, so levels may lie further from one edge or both than is given, and one just inside the true gap may be missed."]}, "run_times": {"this_property": ["Our DFT code, r²SCAN single point (8 atoms, 4×4×4 k-mesh): 5 s on 4 vCPUs (AMD EPYC).", "Our DFT code, HSE06 single point with band energies (8 atoms, 4×4×4 k-mesh, bands at 2 k-points): 28 s on 16 vCPUs (AMD EPYC).", "Our DFT code, r²SCAN single point with band energies (8 atoms, 5×5×5 k-mesh, bands at 4 k-points): 7 s on 4 vCPUs (AMD EPYC).", "Our DFT code, r²SCAN DFPT Γ-point phonons, permittivity and Born charges with their ground state (8 atoms, 5×5×5 k-mesh, further k-points of its own for the field's response): 27 s on 16 vCPUs (AMD EPYC).", "pydefect, finite-size charge corrections, 17 runs: 2 to 3 s each on 4 vCPUs, summing to 41 s.", "Its runs, timed or not, include those on the perfect crystal, and the semilocal search for the defect's structures."]}}